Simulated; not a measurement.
{"formula": "BiSeI", "space_group": "Pnma", "property": "the band gap in LAK, TASK, mTASK or HLE17, semilocal stand-ins for a hybrid", "method": {"name": "a meta-GGA made for gaps, starting from the crystal as relaxed in r²SCAN+rVV10", "program": "VASP 6.6.1", "settings": {"functional": "HLE17"}, "run_in": "HLE17", "in_general": "Each meta-GGA is self-consistent on the ground state's structure and magnetic order, without spin–orbit coupling. In our tests against measured gaps, mean errors for s–p semiconductors and wide-gap insulators were: TASK +0.1 and −0.5 eV, mTASK +0.4 and +0.5, LAK −0.2 and −2.4, HLE17 −0.3 and −1.7, and r²SCAN −0.6 and −2.5. All were low for oxides with empty d shells, and TASK averaged −0.7 in oxides and fluorides. VASP gives the levels, and our own scripts find the band edges. Any check in GPAW calls Libxc through a wrapper of our own for LAK and HLE17, and makes some of its PAW files afresh.", "caveats": ["HLE17's authors scaled its exchange and correlation empirically, partly to match semiconductors' measured band gaps, and this crystal may have been among those used."]}, "values": {"band_gap_in_HLE17_in_eV": 1.95, "excess_of_the_least_direct_gap_over_the_band_gap_in_HLE17_in_eV": 0.02}, "structure": {"cell": {"a": 8.795, "b": 4.226, "c": 10.663}, "sites": [["Bi", "4c", 0.1256, 0.25, 0.1285], ["Se", "4c", 0.3313, 0.25, 0.4511], ["I", "4c", 0.0152, 0.25, 0.6735]], "relaxed_in": "r²SCAN+rVV10", "starting_structure": "a measured one from the Crystallography Open Database"}, "notes_on_the_results": {"notes": ["Band gap in HLE17, by VASP, on the structure that r²SCAN+rVV10 gave: 1.95 eV, indirect, from a point near k = (0.01, 0, 0.43) to a point near k = (0.32, 0, 0.38). At their nearest, the two edges' k-points lie 0.22 Å⁻¹ apart. The least direct gap is 1.97 eV, at a point near k = (0.3, 0, 0.35). Here k is in the reciprocal axes of the conventional cell.", "Band gap in r²SCAN+rVV10 itself, by our DFT code in the ground state: 1.81 eV, indirect, from a point near k = (0.01, 0, 0.42) to a point near k = (0.3, 0.01, 0.38)."]}, "run_times": {"this_calculation": ["VASP, HLE17 ground state and band-edge search (12 atoms, 36 k-points): 11 min on 16 vCPUs (AMD EPYC)."]}}